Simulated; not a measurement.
{"series": "Ru(PhEt)(chd)* + O* → Ru(cyclo[C(CHCH3)CHCHCHCHCH])(chd)* + OH* (PhEt is ethylbenzene, C8H10) (chd is 1,3-cyclohexadiene, C6H8), on the clean faces of conductors", "what_changes": "the face", "about": "These values are gathered from the members' own records, and the series may have further members that aren't given here. A pair of members is compared in the methods that have both. The methods disagree on it if two put it in opposite orders, each by more than any stated margin, and it's otherwise too close to tell if one is within that margin. Signs are counted likewise. A percentage is null where the mean size is within the margin. Agreement between methods doesn't show that they're right.", "quantities": [{"quantity": "the reaction's energy, in eV", "methods_and_checks": ["Plane-wave PAW DFT. rev-vdW-DF2 made the structures and vibrations, from starts that learned potentials proposed, and r²SCAN+rVV10, optB88-vdW and RPBE are single points on those structures. optB88-vdW is close kin to rev-vdW-DF2, so their agreement shows little, and RPBE has no dispersion, so it binds large fragments too weakly. A star marks what is adsorbed. Each fragment is alone in its cell on a clean face, where a film that grows is crowded and rough. Energies are electronic, with no zero-point energy unless they say so. Against 9 binding energies of H, O and small molecules on Ru, Rh and Ir, derived from measurements, the mean absolute error was 0.33 eV (29% of the mean size) in rev-vdW-DF2, 0.49 (43%) in r²SCAN+rVV10, 0.33 (29%) in optB88-vdW and 0.29 (25%) in RPBE. In rev-vdW-DF2, all of them were too strong. RPBE's error is mostly that of NH₃ and two alkanes, which it binds too weakly or not at all. In rev-vdW-DF2, 7 differences between them of over 0.2 eV (0.61 on average) were 25% off, and 100% had the right sign. So rev-vdW-DF2 missed our pass mark (0.2 eV and 25%, with differences under 50% off and 85% right in sign). Trends between faces are barely tested. No measured case had a halogen, a precursor or a large ligand, or was on Mo or a compound. In all 26 whole reactions that were checked against tabulated enthalpies (of metal halides, carbonyls and RuO₄), all four methods put the way from the gaseous precursor to the film too far uphill, by a mean 1.6 to 1.9 eV a molecule (47% to 57% of the mean size). Their spread doesn't show this error, and how it's shared among the steps is unknown."], "members": [{"member": "Ru(0001)", "note": "Ru(PhEt)(chd)* is taken as it lands from the gas, with no full bond from its Ru to the slab. A form with one may be much lower, and may be the one in which it lands on another face. Ru(cyclo[C(CHCH3)CHCHCHCHCH])(chd)* has a ring that lies on the slab, and holds its Ru by only one carbon, so it's well on the way to splitting.", "rev-vdW-DF2": -1.93, "r²SCAN+rVV10": -2.13, "optB88-vdW": -1.79, "RPBE": -0.7}, {"member": "Ru(10-11)", "note": "Ru(PhEt)(chd)* is taken as it lands from the gas, with no full bond from its Ru to the slab. A form with one may be much lower, and may be the one in which it lands on another face. Ru(cyclo[C(CHCH3)CHCHCHCHCH])(chd)* has a ring that lies on the slab, and holds its Ru by only one carbon, so it's well on the way to splitting.", "rev-vdW-DF2": -2.88, "r²SCAN+rVV10": -3.23, "optB88-vdW": -2.73, "RPBE": -1.43}], "agreement": {"margin": 0.05, "all methods but RPBE": {"on_each_member's_sign": {"agree": 2, "disagree": 0}, "on_each_pair's_order": {"agree": 1, "disagree": 0}}, "all methods": {"on_each_member's_sign": {"agree": 2, "disagree": 0}, "on_each_pair's_order": {"agree": 1, "disagree": 0}}, "r²SCAN+rVV10 against rev-vdW-DF2": {"on_each_member's_sign": {"agree": 2, "disagree": 0}, "on_each_pair's_order": {"agree": 1, "disagree": 0}, "mean_difference": -0.275, "mean_absolute_difference_as_percent_of_the_mean_size": 11.4, "mean_absolute_difference_in_changes_between_members_as_percent_of_their_mean_size": 15.8}, "optB88-vdW against rev-vdW-DF2": {"on_each_member's_sign": {"agree": 2, "disagree": 0}, "on_each_pair's_order": {"agree": 1, "disagree": 0}, "mean_difference": 0.145, "mean_absolute_difference_as_percent_of_the_mean_size": 6.0, "mean_absolute_difference_in_changes_between_members_as_percent_of_their_mean_size": 1.1}, "RPBE against rev-vdW-DF2": {"on_each_member's_sign": {"agree": 2, "disagree": 0}, "on_each_pair's_order": {"agree": 1, "disagree": 0}, "mean_difference": 1.34, "mean_absolute_difference_as_percent_of_the_mean_size": 55.7, "mean_absolute_difference_in_changes_between_members_as_percent_of_their_mean_size": 23.2}}}, {"quantity": "the barrier, as the rise from the reactants to the highest of them, the top and the products, in eV", "methods_and_checks": ["Plane-wave PAW DFT. rev-vdW-DF2 made the structures and vibrations, from starts that learned potentials proposed, and r²SCAN+rVV10, optB88-vdW and RPBE are single points on those structures. optB88-vdW is close kin to rev-vdW-DF2, so their agreement shows little, and RPBE has no dispersion, so it binds large fragments too weakly. A star marks what is adsorbed. Each fragment is alone in its cell on a clean face, where a film that grows is crowded and rough. Energies are electronic, with no zero-point energy unless they say so. Against 15 barriers of small molecules on Ru, Rh, Ir and NiAl, derived from measurements (three are those of functionals that match molecular beams, one of them RPBE), the mean absolute error was 0.41 eV (46% of the mean size) in rev-vdW-DF2, 0.50 (55%) in r²SCAN+rVV10, 0.35 (39%) in optB88-vdW and 0.16 (18%) in RPBE. On average rev-vdW-DF2 put the 7 from the gas 0.56 eV (77%) too low, the 5 splittings on the surface 0.29 eV (31%) too low and the 3 recombinations 0.28 eV (22%) too high. In rev-vdW-DF2, 29 differences between them of over 0.2 eV (0.87 on average) were 58% off, and 86% had the right sign. So rev-vdW-DF2 missed our pass mark (0.2 eV and 25%, with differences under 50% off and 85% right in sign). RPBE met it. Trends between faces are barely tested. No measured case had a halogen, a precursor or a large ligand, or was on Mo or a silicide. In all 26 whole reactions that were checked against tabulated enthalpies (of metal halides, carbonyls and RuO₄), all four methods put the way from the gaseous precursor to the film too far uphill, by a mean 1.6 to 1.9 eV a molecule (47% to 57% of the mean size). Their spread doesn't show this error, and how it's shared among the steps is unknown."], "members": [{"member": "Ru(0001)", "note": "Ru(PhEt)(chd)* is taken as it lands from the gas, with no full bond from its Ru to the slab. A form with one may be much lower, and may be the one in which it lands on another face. Ru(cyclo[C(CHCH3)CHCHCHCHCH])(chd)* has a ring that lies on the slab, and holds its Ru by only one carbon, so it's well on the way to splitting.", "rev-vdW-DF2": 1.38, "r²SCAN+rVV10": 1.51, "optB88-vdW": 1.46, "RPBE": 1.55}, {"member": "Ru(10-11)", "note": "Ru(PhEt)(chd)* is taken as it lands from the gas, with no full bond from its Ru to the slab. A form with one may be much lower, and may be the one in which it lands on another face. Ru(cyclo[C(CHCH3)CHCHCHCHCH])(chd)* has a ring that lies on the slab, and holds its Ru by only one carbon, so it's well on the way to splitting.", "r²SCAN+rVV10": 1.69, "optB88-vdW": 1.6, "RPBE": 1.73}]}]}